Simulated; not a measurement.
{"formula": "MnFe2", "space_group": "Cmcm", "property": "orbital make-up of the electronic states", "method": {"name": "r²SCAN, with Löwdin's projections of the states", "program": "our DFT code", "known_error": "In our tests on 61 crystals, our DFT code and VASP agreed within 0.05 eV on a centre and 1 point on a share nine times in ten, but another choice of orbitals often changes a share by 10 to 60% of itself, and typically moves a centre by 0.1 eV, or by 0.3 for an early metal's d and 0.7 for a metal's p."}, "notes": ["Our DFT code projects the states on free atoms' orbitals, made orthogonal by Löwdin's method, and our own script averages over energy, so counts and shares are approximate.", "A shell's centre is the mean energy of the middle 80% of its filled states, over all its element's atoms, and its marks are the means around their 10% and 90% points. Its count includes its share of the bonds, so a formally empty shell has one too.", "Energies are from the Fermi level, and states are counted down to −12 eV. A shell may have gaps between its marks, so its centre is a mean and needn't be a level. Weight in a distant band can pull a mark far out, and the centre too.", "Densities of states are of both spins, and are converged to about 5%, except beside narrow peaks and in dips. Those at the Fermi level are averaged over about 0.1 eV, so beside a steep edge they take in its tail.", "The rest of the states lies in shells that aren't named, such as most elements' outer s, or in no orbital, as between the atoms. Most metals' empty p shells aren't projected on, so their neighbours' counts and shares take in part of that weight.", "The remaining notes are on the crystal's structure and ground state.", "r²SCAN puts the magnetic metals Cr, Fe and Co too low in energy beside many of their compounds, so one that has been made can seem unstable, most of all where that element is among its competing phases.", "r²SCAN can give a metal moments that are too large, or that the real one lacks, and can choose the wrong order.", "r²SCAN's large moments on Mn made several metals' volumes over 5% too large in our tests."], "caution": "The crystal's structure or ground state is in some doubt; see the notes after the results.", "structure": {"cell": {"a": 2.521, "b": 14.398, "c": 4.323}, "sites": [["Mn", "4c", 0, 0.1174, 0.25], ["Fe", "4c", 0, 0.4533, 0.25], ["Fe", "4c", 0, 0.7871, 0.25]], "relaxed_in": "r²SCAN", "starting_structure": "a calculated one from the Alexandria database"}, "values": {"filled_shells": {"Mn 3d": {"electrons_per_atom": 5.7, "centre_eV": -2.44, "lower_mark_eV": -4.5, "upper_mark_eV": -1.1}, "Fe 3d": {"electrons_per_atom": 6.7, "centre_eV": -2.69, "lower_mark_eV": -4.6, "upper_mark_eV": -0.9}}, "states_at_the_fermi_level_per_eV_per_atom": 0.61, "mean_states_per_eV_per_atom_in_ranges_from_the_fermi_level": {"−1.5 to 0 eV": 1.2, "−0.3 to 0 eV": 0.56, "0 to 0.3 eV": 0.63, "0 to 1.5 eV": 0.89}, "shares_at_the_fermi_level_percent": {"Fe 3d": 61, "Mn 3d": 20, "the rest": 19}, "states_at_the_fermi_level_per_eV_per_atom_of_its_element": {"Mn 3d": 0.37, "Fe 3d": 0.56}}, "ground_state": {"method": "r²SCAN", "program": "our DFT code", "energy_above_hull_meV_per_atom": 161, "magnetic_order": "ferromagnetic", "kind_of_order_is_decided_in_this_method": false}, "notes_on_the_results": {"notes": ["Within 1.5 eV of the Fermi level the density of states, per eV and atom and averaged over about 0.1 eV, is highest (2.87) at −1.40 eV. It stays above half of that from −1.83 to −1.12 eV, which reaches beyond those 1.5 eV. Within 1.5 eV of the Fermi level it is lowest (0.54) at −0.15 eV.", "The remaining notes are on the crystal's structure and ground state.", "The magnetic order is undecided, since the lowest states are too close to rank with confidence."]}, "run_times": {"this_property": ["Our DFT code, r²SCAN single point with density of states (6 atoms, 1,568 k-points, 10,140-point k-mesh for the density of states, spin-polarised): 79 s on 16 vCPUs (AMD EPYC)."]}}